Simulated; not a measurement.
{"formula": "Ba2Sr2BiSbO", "space_group": "I4mm", "property": "large polarons", "method": {"name": "r²SCAN+rVV10, by Fröhlich's model and Feynman's solution of it, from the band masses, the Born charges and the vibrations at Γ, with the response to a field in r²SCAN", "program": "dft", "known_error": "In our tests on six simple semiconductors and halides, the electrons' coupling lay within 20% of the value that follows from measurements in five (listed by Devreese, arXiv:cond-mat/0004497) and was half of it in CuCl (whose measured phonon we took from memory), and holes, edges of d or f bands and compounds of Pb, Bi or Po weren't tested."}, "notes": ["Spin–orbit coupling is left out. Where an edge is made of the levels of Bi or Sb, other than s levels, it can change that carrier's mass severalfold, and the other values change with the mass.", "Masses are in electron masses, at the polar phonons' energy from each band edge, and α is the Fröhlich coupling. The model leaves out short-range forces, which can trap a carrier whatever its α.", "Here k is in the reciprocal vectors of the cell that is given.", "The remaining notes are on the crystal's structure and ground state.", "The ground state's two gaps alone don't show whether spin–orbit coupling has inverted the bands.", "Without spin–orbit coupling, the gap in r²SCAN+rVV10 of a compound of Pb, Bi or Po can be far wider than the real one, as it is in PbTe and Bi₂Te₃.", "With spin–orbit coupling a gap in r²SCAN+rVV10 is usually too narrow, unless the bands are inverted, so it needn't be nearer the real one than the gap without."], "caution": "Some of these results are doubtful; see the notes after them.", "structure": {"cell": {"a": 5.078, "c": 18.033}, "sites": [["Ba", "2a", 0, 0, 0], ["Ba", "2a", 0, 0, 0.3345], ["Sr", "4b", 0, 0.5, 0.1631], ["Bi", "2a", 0, 0, 0.798], ["Sb", "2a", 0, 0, 0.5322], ["O", "2a", 0, 0, 0.1591]], "relaxed_in": "r²SCAN+rVV10", "starting_structure": "a calculated one from the Open Quantum Materials Database"}, "values": {"electron_frohlich_coupling": 1.05, "electron_polaron_binding_meV": 21, "electron_polaron_mass_m_e": 0.24, "hole_frohlich_coupling": 1.35, "hole_polaron_binding_meV": 27, "hole_polaron_mass_m_e": 0.35, "mean_longitudinal_polar_phonon_meV": 20}, "ground_state": {"method": "r²SCAN+rVV10", "program": "dft", "energy_above_hull_meV_per_atom": 0, "magnetic_order": "none"}, "notes_on_the_results": {"notes": ["ε∞ is 8.04 and ε₀ is 22.5, and 1/ε∞ − 1/ε₀, as a mean over directions, is 0.0794. The longitudinal polar modes that screen most lie between 10 and 36 meV. One mean stands for them only roughly.", "Electrons, at the zone-boundary point k = (0, 0, 1): the conductivity mass is 0.20, and α uses ⟨√m⟩² = 0.22. Summed over the polar modes, α is 1.05, and with a mean phonon of 20 meV the length √(ħ/2mω) is 29.3 Å. The polaron is bound by 21.2 meV, and its mass is 0.24. With the band's anisotropy, the coupling adds to the polaron's mass, to first order, as α = 1.20 would in a round band. By direction and band, the masses run from about 0.14 to 0.93 or more, so one mass stands for them only roughly.", "Holes, at the zone-boundary point k = (0, 0, 1): the conductivity mass is 0.26, and α uses ⟨√m⟩² = 0.36, over 2 bands. Summed over the polar modes, α is 1.35, and with a mean phonon of 20 meV the length √(ħ/2mω) is 23.2 Å. The polaron is bound by 27.1 meV, and its mass is 0.35. With the band's anisotropy, the coupling adds to the polaron's mass, to first order, as α = 1.62 would in a round band. By direction and band, the masses run from about 0.10 to 2.7 or more, so one mass stands for them only roughly. The band is no ellipsoid, and by a rough estimate its warping could change the polaron's mass by a tenth to a fifth.", "Each band within 0.12 eV of an edge is calculated out to 0.4 Å⁻¹ from it, and interpolated smoothly between the calculated directions. The conductivity mass is from the carriers' mean squared speed in those bands, by Boltzmann's weights. Their kT is set to two fifths of the phonons' energy, so that a parabolic band's current would be carried at that energy.", "For the coupling and the range of masses, a band is taken as a parabola in each direction, which understates α and the polaron's mass where it flattens further out. Where it doesn't reach the phonons' energy, the parabola is fitted where it comes nearest to that, and is rough. In the coupling, a split-off band counts by its Boltzmann factor at 300 K, or is left out if it's over 0.04 eV away and flat in some direction. A polaron's mass is the conductivity mass times the factor that Feynman's whole solution gives for the ellipsoid that best fits its band.", "With so narrow a calculated gap, ε∞ and a light band's mass can be far off, and the polarons' values with them.", "Spin–orbit coupling more than halves the gap in r²SCAN+rVV10, so these values, which leave it out, may be far off."]}, "run_times": {"this_property": ["r²SCAN+rVV10 finite-difference Γ-point phonons with their ground state (7 atoms, 243 k-points): 63 s on 16 vCPUs (AMD EPYC).", "r²SCAN DFPT permittivity and Born charges with their ground state (7 atoms, 243 k-points, further k-points of its own for the field's response): 2.0 min on 16 vCPUs (AMD EPYC).", "r²SCAN+rVV10 single point with band energies (7 atoms, 100 k-points, bands at 49 k-points): 18 s on 4 vCPUs (AMD EPYC).", "r²SCAN+rVV10 single point with band energies (7 atoms, 100 k-points, bands at 169 k-points): 51 s on 4 vCPUs (Intel Xeon).", "Together these used 54 vCPU-minutes."]}}